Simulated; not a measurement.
{"series": "X–H + H′₂ → X–H′ + HH′ (X is the site's own atom), at the dangling bond that H160 leaves in a stack of Si₃N₄ on the polar faces of Al₀.₂₅Ga₀.₇₅N, and in stacks of the same bonding, by the channel's share of Al", "what_changes": "the channel's share of Al", "about": "These values are gathered from the members' own records, and the series may have further members that aren't given here. A pair of members is compared in the methods that have both. The methods disagree on it if two put it in opposite orders, each by more than any stated margin, and it's otherwise too close to tell if one is within that margin. Signs are counted likewise. A percentage is null where the mean size is within the margin. Agreement between methods doesn't show that they're right.", "quantities": [{"quantity": "the barrier from the start, in eV", "methods_and_checks": ["Plane-wave PAW DFT, with waves that fade out about a cutoff of 510 eV and end at 561, the one k-point (¼, ¼, ¼) and 0.01 eV of Gaussian smearing. A learned potential proposed each route, and r²SCAN and HSE06 each relaxed its ends and its elastic band, unless a member's note says otherwise. The other hybrids are single points on HSE06's path, and the other functionals on r²SCAN's. Each member has its own lowest route, so the partner atoms can differ, as well as what the series changes. A route has a start and an end. Each is this route's own local minimum, with the reactants or the products side by side, and their lowest form can lie well under it. Against 10 measured activation energies of H₂'s reaction with dangling bonds and of the H's loss, with zero-point terms, HSE06 was 0.35 eV off on average (16% of their size). That missed our marks, but beat predicting no change between like cases. The others' mean misses were: HISS 0.36 eV (17%), r²SCAN 0.39 eV (18%). At the Si and Ge of a channel, its barriers counted from H₂ in the gas were on average 0.33 eV too low (21%), and its energies to free an H atom 0.48 eV too high (18%). Some of the measured barriers count from H₂ dissolved in the oxide, which could move that first error by 0.1 eV (6%) either way. Those are all in Si, SiGe, SiC or SiO₂, and no other material's, passivant's or step's energy was checked."], "members": [{"member": "0%: a dangling bond on Ga, backed by three N, with GaN", "note": "In HSE06 and r²SCAN the end's H₂ is stretched, so it is bound to the site and not free. In r²SCAN the end lies under 0.03 eV below the top, and so is hardly a minimum.", "HSE06": 0.71, "HISS": 0.72, "r²SCAN": 0.7, "r²SCAN+rVV10": 0.72, "RPBE": 0.78}, {"member": "25%: a dangling bond on Ga, backed by three N, with Al₀.₂₅Ga₀.₇₅N", "note": "In HSE06 and r²SCAN the step between the relaxed ends differs from its name, as Si201–H293 also breaks and Si201–H294 also forms.", "HSE06": 0.91, "HISS": 0.82, "r²SCAN": 0.95, "r²SCAN+rVV10": 0.97, "RPBE": 1.04}], "agreement": {"margin": 0.05, "all methods": {"on_each_member's_sign": {"agree": 2, "disagree": 0}, "on_each_pair's_order": {"agree": 1, "disagree": 0}}, "HISS against HSE06": {"on_each_member's_sign": {"agree": 2, "disagree": 0}, "on_each_pair's_order": {"agree": 1, "disagree": 0}, "mean_difference": -0.04, "mean_absolute_difference_as_percent_of_the_mean_size": 6.2, "mean_absolute_difference_in_changes_between_members_as_percent_of_their_mean_size": 50.0}, "r²SCAN against HSE06": {"on_each_member's_sign": {"agree": 2, "disagree": 0}, "on_each_pair's_order": {"agree": 1, "disagree": 0}, "mean_difference": 0.015, "mean_absolute_difference_as_percent_of_the_mean_size": 3.1, "mean_absolute_difference_in_changes_between_members_as_percent_of_their_mean_size": 25.0}, "r²SCAN+rVV10 against HSE06": {"on_each_member's_sign": {"agree": 2, "disagree": 0}, "on_each_pair's_order": {"agree": 1, "disagree": 0}, "mean_difference": 0.035, "mean_absolute_difference_as_percent_of_the_mean_size": 4.3, "mean_absolute_difference_in_changes_between_members_as_percent_of_their_mean_size": 25.0}, "RPBE against HSE06": {"on_each_member's_sign": {"agree": 2, "disagree": 0}, "on_each_pair's_order": {"agree": 1, "disagree": 0}, "mean_difference": 0.1, "mean_absolute_difference_as_percent_of_the_mean_size": 12.3, "mean_absolute_difference_in_changes_between_members_as_percent_of_their_mean_size": 30.0}}}, {"quantity": "the reverse barrier, in eV", "methods_and_checks": ["Plane-wave PAW DFT, with waves that fade out about a cutoff of 510 eV and end at 561, the one k-point (¼, ¼, ¼) and 0.01 eV of Gaussian smearing. A learned potential proposed each route, and r²SCAN and HSE06 each relaxed its ends and its elastic band, unless a member's note says otherwise. The other hybrids are single points on HSE06's path, and the other functionals on r²SCAN's. Each member has its own lowest route, so the partner atoms can differ, as well as what the series changes. A route has a start and an end. Each is this route's own local minimum, with the reactants or the products side by side, and their lowest form can lie well under it. Against 10 measured activation energies of H₂'s reaction with dangling bonds and of the H's loss, with zero-point terms, HSE06 was 0.35 eV off on average (16% of their size). That missed our marks, but beat predicting no change between like cases. The others' mean misses were: HISS 0.36 eV (17%), r²SCAN 0.39 eV (18%). At the Si and Ge of a channel, its barriers counted from H₂ in the gas were on average 0.33 eV too low (21%), and its energies to free an H atom 0.48 eV too high (18%). Some of the measured barriers count from H₂ dissolved in the oxide, which could move that first error by 0.1 eV (6%) either way. Those are all in Si, SiGe, SiC or SiO₂, and no other material's, passivant's or step's energy was checked."], "members": [{"member": "0%: a dangling bond on Ga, backed by three N, with GaN", "note": "In HSE06 and r²SCAN the end's H₂ is stretched, so it is bound to the site and not free. In r²SCAN the end lies under 0.03 eV below the top, and so is hardly a minimum.", "HSE06": 0.05, "HISS": 0.1, "r²SCAN": 0.0, "r²SCAN+rVV10": 0.0, "RPBE": 0.0}, {"member": "25%: a dangling bond on Ga, backed by three N, with Al₀.₂₅Ga₀.₇₅N", "note": "In HSE06 and r²SCAN the step between the relaxed ends differs from its name, as Si201–H293 also breaks and Si201–H294 also forms.", "HSE06": 0.91, "HISS": 0.82, "r²SCAN": 0.95, "r²SCAN+rVV10": 0.97, "RPBE": 1.04}], "agreement": {"margin": 0.05, "all methods": {"on_each_member's_sign": {"agree": 1, "disagree": 0, "too_close_to_tell": 1}, "on_each_pair's_order": {"agree": 1, "disagree": 0}}, "HISS against HSE06": {"on_each_member's_sign": {"agree": 1, "disagree": 0, "too_close_to_tell": 1}, "on_each_pair's_order": {"agree": 1, "disagree": 0}, "mean_difference": -0.02, "mean_absolute_difference_as_percent_of_the_mean_size": 14.6, "mean_absolute_difference_in_changes_between_members_as_percent_of_their_mean_size": 16.3}, "r²SCAN against HSE06": {"on_each_member's_sign": {"agree": 1, "disagree": 0, "too_close_to_tell": 1}, "on_each_pair's_order": {"agree": 1, "disagree": 0}, "mean_difference": -0.005, "mean_absolute_difference_as_percent_of_the_mean_size": 9.4, "mean_absolute_difference_in_changes_between_members_as_percent_of_their_mean_size": 10.5}, "r²SCAN+rVV10 against HSE06": {"on_each_member's_sign": {"agree": 1, "disagree": 0, "too_close_to_tell": 1}, "on_each_pair's_order": {"agree": 1, "disagree": 0}, "mean_difference": 0.005, "mean_absolute_difference_as_percent_of_the_mean_size": 11.5, "mean_absolute_difference_in_changes_between_members_as_percent_of_their_mean_size": 12.8}, "RPBE against HSE06": {"on_each_member's_sign": {"agree": 1, "disagree": 0, "too_close_to_tell": 1}, "on_each_pair's_order": {"agree": 1, "disagree": 0}, "mean_difference": 0.04, "mean_absolute_difference_as_percent_of_the_mean_size": 18.8, "mean_absolute_difference_in_changes_between_members_as_percent_of_their_mean_size": 20.9}}}, {"quantity": "the reaction energy, in eV", "methods_and_checks": ["Plane-wave PAW DFT, with waves that fade out about a cutoff of 510 eV and end at 561, the one k-point (¼, ¼, ¼) and 0.01 eV of Gaussian smearing. A learned potential proposed each route, and r²SCAN and HSE06 each relaxed its ends and its elastic band, unless a member's note says otherwise. The other hybrids are single points on HSE06's path, and the other functionals on r²SCAN's. Each member has its own lowest route, so the partner atoms can differ, as well as what the series changes. A route has a start and an end. Each is this route's own local minimum, with the reactants or the products side by side, and their lowest form can lie well under it. Against 10 measured activation energies of H₂'s reaction with dangling bonds and of the H's loss, with zero-point terms, HSE06 was 0.35 eV off on average (16% of their size). That missed our marks, but beat predicting no change between like cases. The others' mean misses were: HISS 0.36 eV (17%), r²SCAN 0.39 eV (18%). At the Si and Ge of a channel, its barriers counted from H₂ in the gas were on average 0.33 eV too low (21%), and its energies to free an H atom 0.48 eV too high (18%). Some of the measured barriers count from H₂ dissolved in the oxide, which could move that first error by 0.1 eV (6%) either way. Those are all in Si, SiGe, SiC or SiO₂, and no other material's, passivant's or step's energy was checked."], "members": [{"member": "0%: a dangling bond on Ga, backed by three N, with GaN", "note": "In HSE06 and r²SCAN the end's H₂ is stretched, so it is bound to the site and not free. In r²SCAN the end lies under 0.03 eV below the top, and so is hardly a minimum.", "HSE06": 0.66, "HISS": 0.62, "r²SCAN": 0.7, "r²SCAN+rVV10": 0.72, "RPBE": 0.78}, {"member": "25%: a dangling bond on Ga, backed by three N, with Al₀.₂₅Ga₀.₇₅N", "note": "In HSE06 and r²SCAN the step between the relaxed ends differs from its name, as Si201–H293 also breaks and Si201–H294 also forms.", "HSE06": 0.0, "HISS": 0.0, "r²SCAN": 0.0, "r²SCAN+rVV10": 0.0, "RPBE": 0.0}], "agreement": {"margin": 0.05, "all methods": {"on_each_member's_sign": {"agree": 1, "disagree": 0, "too_close_to_tell": 1}, "on_each_pair's_order": {"agree": 1, "disagree": 0}}, "HISS against HSE06": {"on_each_member's_sign": {"agree": 1, "disagree": 0, "too_close_to_tell": 1}, "on_each_pair's_order": {"agree": 1, "disagree": 0}, "mean_difference": -0.02, "mean_absolute_difference_as_percent_of_the_mean_size": 6.1, "mean_absolute_difference_in_changes_between_members_as_percent_of_their_mean_size": 6.1}, "r²SCAN against HSE06": {"on_each_member's_sign": {"agree": 1, "disagree": 0, "too_close_to_tell": 1}, "on_each_pair's_order": {"agree": 1, "disagree": 0}, "mean_difference": 0.02, "mean_absolute_difference_as_percent_of_the_mean_size": 6.1, "mean_absolute_difference_in_changes_between_members_as_percent_of_their_mean_size": 6.1}, "r²SCAN+rVV10 against HSE06": {"on_each_member's_sign": {"agree": 1, "disagree": 0, "too_close_to_tell": 1}, "on_each_pair's_order": {"agree": 1, "disagree": 0}, "mean_difference": 0.03, "mean_absolute_difference_as_percent_of_the_mean_size": 9.1, "mean_absolute_difference_in_changes_between_members_as_percent_of_their_mean_size": 9.1}, "RPBE against HSE06": {"on_each_member's_sign": {"agree": 1, "disagree": 0, "too_close_to_tell": 1}, "on_each_pair's_order": {"agree": 1, "disagree": 0}, "mean_difference": 0.06, "mean_absolute_difference_as_percent_of_the_mean_size": 18.2, "mean_absolute_difference_in_changes_between_members_as_percent_of_their_mean_size": 18.2}}}, {"quantity": "the top's height over the separated reactants, with the site neutral, any molecule in the gas and any carrier at the band edge of the material that each member names, in eV", "methods_and_checks": ["Plane-wave PAW DFT, with waves that fade out about a cutoff of 510 eV and end at 561, the one k-point (¼, ¼, ¼) and 0.01 eV of Gaussian smearing. A learned potential proposed each route, and r²SCAN and HSE06 each relaxed its ends and its elastic band, unless a member's note says otherwise. The other hybrids are single points on HSE06's path, and the other functionals on r²SCAN's. Each member has its own lowest route, so the partner atoms can differ, as well as what the series changes. A route has a start and an end. Each is this route's own local minimum, with the reactants or the products side by side, and their lowest form can lie well under it. Against 10 measured activation energies of H₂'s reaction with dangling bonds and of the H's loss, with zero-point terms, HSE06 was 0.35 eV off on average (16% of their size). That missed our marks, but beat predicting no change between like cases. The others' mean misses were: HISS 0.36 eV (17%), r²SCAN 0.39 eV (18%). At the Si and Ge of a channel, its barriers counted from H₂ in the gas were on average 0.33 eV too low (21%), and its energies to free an H atom 0.48 eV too high (18%). Some of the measured barriers count from H₂ dissolved in the oxide, which could move that first error by 0.1 eV (6%) either way. Those are all in Si, SiGe, SiC or SiO₂, and no other material's, passivant's or step's energy was checked."], "members": [{"member": "0%: a dangling bond on Ga, backed by three N, with GaN", "note": "In HSE06 and r²SCAN the end's H₂ is stretched, so it is bound to the site and not free. In r²SCAN the end lies under 0.03 eV below the top, and so is hardly a minimum.", "HSE06": 1.6, "HISS": 1.63, "r²SCAN": 1.53, "r²SCAN+rVV10": 1.43, "RPBE": 1.95}, {"member": "25%: a dangling bond on Ga, backed by three N, with Al₀.₂₅Ga₀.₇₅N", "note": "In HSE06 and r²SCAN the step between the relaxed ends differs from its name, as Si201–H293 also breaks and Si201–H294 also forms.", "HSE06": 1.77, "HISS": 1.7, "r²SCAN": 1.75, "r²SCAN+rVV10": 1.64, "RPBE": 2.15}], "agreement": {"margin": 0.05, "all methods": {"on_each_member's_sign": {"agree": 2, "disagree": 0}, "on_each_pair's_order": {"agree": 1, "disagree": 0}}, "HISS against HSE06": {"on_each_member's_sign": {"agree": 2, "disagree": 0}, "on_each_pair's_order": {"agree": 1, "disagree": 0}, "mean_difference": -0.02, "mean_absolute_difference_as_percent_of_the_mean_size": 3.0, "mean_absolute_difference_in_changes_between_members_as_percent_of_their_mean_size": 58.8}, "r²SCAN against HSE06": {"on_each_member's_sign": {"agree": 2, "disagree": 0}, "on_each_pair's_order": {"agree": 1, "disagree": 0}, "mean_difference": -0.045, "mean_absolute_difference_as_percent_of_the_mean_size": 2.7, "mean_absolute_difference_in_changes_between_members_as_percent_of_their_mean_size": 29.4}, "r²SCAN+rVV10 against HSE06": {"on_each_member's_sign": {"agree": 2, "disagree": 0}, "on_each_pair's_order": {"agree": 1, "disagree": 0}, "mean_difference": -0.15, "mean_absolute_difference_as_percent_of_the_mean_size": 8.9, "mean_absolute_difference_in_changes_between_members_as_percent_of_their_mean_size": 23.5}, "RPBE against HSE06": {"on_each_member's_sign": {"agree": 2, "disagree": 0}, "on_each_pair's_order": {"agree": 1, "disagree": 0}, "mean_difference": 0.365, "mean_absolute_difference_as_percent_of_the_mean_size": 21.7, "mean_absolute_difference_in_changes_between_members_as_percent_of_their_mean_size": 17.6}}}]}